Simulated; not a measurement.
{"material": "LaSi₂ on ZnTe(110)", "family": "semiconductors under one contact", "design": {"semiconductor": "ZnTe", "face": "(110)", "contact": "LaSi2"}, "name": "LaSi₂ on ZnTe(110)", "semiconductor": "ZnTe", "semiconductor_face": "(110)", "contact": "LaSi2", "contact_structure": "ThSi₂ type", "contact_space_group": "I4_1/amd", "spin": "none, so any magnetic order is left out", "terminating_element": null, "segregated_element": null, "method": "Periodic cells of alternating semiconductor and contact, each with two interfaces and its own orientation of the contact, which takes the strain. The learned potential PET-MAD chose each cell's endings and arrangement. Our DFT code then relaxed all but the semiconductor's middle in r²SCAN (PAW, 480 eV). A barrier joins r²SCAN's Fermi level to the bulk's HSE06 band edges through the electrostatic potential in that middle, with spin–orbit coupling in the valence edge. It and the interface energy are means of the cell's two interfaces. The interface energy is against the bulk semiconductor and the strained contact, whose strain energy is the learned potential's, at the chemical potentials given, which are in the middle of any range that is left free, and against the pure element for any added atoms. That with no reservoir has each cell at the potentials that favour it least, of those that the two crystals allow. A relaxation has settled once its forces are under 0.12 eV/Å and the next step promises under 0.03 eV, or once they are under 0.35 eV/Å and two steps have gained under 0.03 eV.", "check_against_measurements": {"summary": "The calculated electron barriers were compared with 84 published values, for cleanly laid metals and a few silicides on 16 semiconductors, and their difference between two semiconductors under one contact was 0.42 eV off (root mean square), or 0.38 eV without two partly finished cases. Diamond, SiC, GaN and ZnO were then set aside, as their barriers had been 0.6 to 1.2 eV off in separate checks of changing the contact, and on the other eleven it was 0.30 eV off, against 0.58 eV for predicting none, with barriers that were 0.16 eV too low on average, and nearly 0.4 eV on ZnS, ZnTe and CdTe. The difference between two contacts on one III–V crystal was worse than predicting none, and so was that between two nitrides or other such compounds on Si or Ge. On Ge, counting a later comparison, six of the seven contacts that were calculated under 0.35 eV measure 0.49 to 0.60. The ordered alloys, InAs, GaSb, AlSb, AlP, BP, BAs, BeTe, CdSe, the polar faces of CdS, compound contacts on any of these but Si and Ge, hole barriers, interface energies and the effect of changing the face are unchecked.", "properties": {"electron barrier": {"bar": "missed, with an error in a change of 0.42 eV, against a bar of 0.40 and 1.50 for predicting no change, once two partly finished cases are counted", "least_change_taken_as_resolved": "0.45 eV"}}, "failed": {"a barrier's change between two contacts on one III–V crystal": "an error in a change of 0.22 eV, against a bar of 0.40 and 0.17 for predicting no change", "a barrier's change between two nitrides or other such compounds on Si or Ge": "an error in a change of 0.36 eV, against a bar of 0.40 and 0.26 for predicting no change"}}, "notes": ["every interface is clean and at 0 K; the search lets the outer 3 to 4 Å of each crystal mix, which for a reactive metal can take up most or all of the contact, as that may be only 11 Å thick", "the search is short and can miss the lowest arrangement, and the barriers have no image lowering or band bending", "the k-mesh is shifted to leave out the zone's centre, so states at a band's very edge aren't sampled; a negative barrier means that the Fermi level lies in the band, and its size is rough", "VASP supplied the band edges' small steps from the k-mesh to the true extrema, and the spin–orbit shift"], "caution": "Some of these results are doubtful; see the notes after them.", "electron_barrier_eV": 1.15, "hole_barrier_eV": 0.81, "hse06_band_gap_eV": 1.96, "interface_energy_J_per_m2": -0.23, "interface_energy_with_no_reservoir_J_per_m2": 0.56, "values_are": "means over the cells", "cells_without_a_result": 0, "barrier_standard_error_eV": 0.16, "barrier_standard_error_is": "from these cells' scatter", "chemical_potentials_against_the_elements_eV": {"Zn": -0.57, "Te": -0.57, "La": -1.06, "Si": -0.53}, "cells": [{"contact_face": "(001)", "contact_strains_percent": [-1.2, -6.9], "area_angstrom2": 105.8, "formula": "La36Si60Te52Zn45", "electron_barrier_eV": 1.43, "hole_barrier_eV": 0.52, "interface_energy_J_per_m2": -0.33, "rough_electron_barriers_at_the_semiconductors_upper_and_lower_faces_from_the_field_in_its_middle_eV": [1.38, 1.48], "k_mesh": [4, 2, 1], "largest_force_eV_per_angstrom": 0.118, "relaxation_settled": true, "thickest_mixed_layer_angstrom": 0.0, "contact_atoms": 96, "contact_atoms_over_3.6_angstrom_from_the_semiconductors": 78, "structure_from_the_learned_potential": {"lattice_angstrom": [[8.647, 0.0, 0.0], [0.0, 12.229, 0.0], [-2.16, 0.795, 47.168]], "species": ["Si", "Si", "Si", "Si", "Si", "Si", "Si", "Si", "Si", "Si", "Si", "Si", "La", "La", "La", "La", "La", "La", "Te", "Te", "Te", "Te", "Zn", "Te", "Te", "Te", "Zn", "Zn", "Zn", "Zn", "Te", "Zn", "Zn", "Zn", "Te", "Te", "Zn", "Te", "Te", "Te", "Te", "Te", "Te", "Zn", "Zn", "Zn", "Zn", "Te", "Te", "Te", "Te", "Zn", "Zn", "Zn", "Zn", "Te", "Te", "Te", "Te", "Zn", "Zn", "Zn", "Zn", "Te", "Te", "Te", "Te", "Zn", "Zn", "Zn", "Zn", "Te", "Te", "Te", "Te", "Zn", "Zn", "Zn", "Zn", "Te", "Te", "Te", "Te", "Zn", "Zn", "Zn", "Zn", "Zn", "Zn", "Zn", "Zn", "Te", "Te", "Te", "Te", "Zn", "Zn", "Te", "Te", "Te", "Te", "Zn", "Zn", "Zn", "Zn", "Te", "Te", "Zn", "Zn", "Te", "Te", "Te", "Te", "Te", "Te", "La", "La", "La", "La", "La", "La", "Si", "Si", "Si", "Si", "Si", "Si", "Si", "Si", "Si", "Si", "Si", "Si", "La", "La", "La", "La", "La", "La", "Si", "Si", "Si", "Si", "Si", "Si", "Si", "Si", "Si", "Si", "Si", "Si", "La", "La", "La", "La", "La", "La", "Si", "Si", "Si", "Si", "Si", "Si", "Si", "Si", "Si", "Si", "Si", "Si", "La", "La", "La", "La", "La", "La", "Si", "Si", "Si", "Si", "Si", "Si", "Si", "Si", "Si", "Si", "Si", "Si", "La", "La", "La", "La", "La", "La"], "cartesian_positions_angstrom": [[-0.0, 7.959, -16.172], [4.324, 7.974, -16.154], [4.324, 12.004, -16.107], [0.0, 12.02, -16.106], [0.0, 3.999, -16.082], [4.324, 3.988, -16.073], [2.167, 7.972, -15.066], [6.487, 7.972, -15.066], [6.486, 12.004, -14.942], [2.167, 12.004, -14.941], [6.477, 4.003, -14.904], [2.173, 4.003, -14.903], [4.324, 1.87, -13.836], [0.001, 1.916, -13.836], [8.648, 9.902, -13.772], [4.325, 9.944, -13.69], [0.0, 6.062, -13.603], [4.324, 6.06, -13.599], [2.161, 8.008, -11.93], [6.486, 8.011, -11.93], [6.461, 1.414, -11.522], [2.185, 1.421, -11.521], [0.001, 0.185, -11.046], [4.324, 4.733, -10.025], [-0.001, 4.758, -10.011], [4.321, 10.74, -9.836], [6.496, 3.283, -9.623], [2.151, 3.285, -9.62], [2.32, 9.122, -9.53], [6.324, 9.125, -9.53], [0.002, 10.477, -9.456], [-0.001, 6.039, -7.662], [4.324, 6.016, -7.653], [4.324, 12.219, -7.622], [6.468, 1.587, -7.564], [2.178, 1.586, -7.564], [-0.0, 0.092, -7.489], [6.474, 7.545, -7.491], [2.173, 7.543, -7.489], [0.0, 10.701, -5.405], [0.0, 4.586, -5.405], [4.324, 10.701, -5.405], [4.324, 4.586, -5.405], [2.162, 3.057, -5.405], [2.162, 9.172, -5.405], [6.486, 3.057, -5.405], [6.486, 9.172, -5.405], [2.162, 1.529, -3.243], [2.162, 7.643, -3.243], [6.486, 1.529, -3.243], [6.486, 7.643, -3.243], [4.324, 6.115, -3.243], [4.324, 0.0, -3.243], [0.0, 6.115, -3.243], [0.0, 0.0, -3.243], [4.324, 4.586, -1.081], [4.324, 10.701, -1.081], [0.0, 4.586, -1.081], [0.0, 10.701, -1.081], [6.486, 9.172, -1.081], [6.486, 3.057, -1.081], [2.162, 9.172, -1.081], [2.162, 3.057, -1.081], [6.486, 7.643, 1.081], [6.486, 1.529, 1.081], [2.162, 7.643, 1.081], [2.162, 1.529, 1.081], [0.0, 0.0, 1.081], [0.0, 6.115, 1.081], [4.324, 0.0, 1.081], [4.324, 6.115, 1.081], [0.0, 10.701, 3.243], [0.0, 4.586, 3.243], [4.324, 10.701, 3.243], [4.324, 4.586, 3.243], [2.162, 3.057, 3.243], [2.162, 9.172, 3.243], [6.486, 3.057, 3.243], [6.486, 9.172, 3.243], [2.162, 1.529, 5.405], [2.162, 7.643, 5.405], [6.486, 1.529, 5.405], [6.486, 7.643, 5.405], [4.324, 6.115, 5.405], [4.324, 0.0, 5.405], [0.0, 6.115, 5.405], [0.0, 0.0, 5.405], [6.486, 3.11, 7.508], [2.162, 3.11, 7.507], [2.165, 9.154, 7.56], [6.49, 9.154, 7.56], [4.326, 10.707, 7.586], [0.002, 10.708, 7.587], [8.647, 4.611, 7.604], [4.324, 4.61, 7.604], [4.326, 0.15, 9.649], [8.65, 0.151, 9.649], [2.165, 7.496, 9.679], [6.489, 7.497, 9.679], [6.487, 1.663, 9.687], [2.164, 1.663, 9.687], [4.328, 5.986, 9.895], [0.004, 5.986, 9.895], [2.169, 9.412, 11.402], [6.493, 9.412, 11.403], [4.33, 10.816, 11.731], [0.006, 10.816, 11.731], [6.492, 3.055, 11.935], [2.166, 3.055, 11.935], [4.328, 4.605, 12.324], [0.005, 4.608, 12.326], [6.484, 1.008, 13.753], [2.161, 1.007, 13.753], [2.165, 8.497, 13.914], [6.488, 8.501, 13.917], [0.001, 10.86, 15.221], [4.323, 10.86, 15.221], [0.004, 6.717, 15.511], [4.328, 6.717, 15.511], [4.324, 2.666, 15.521], [0.0, 2.666, 15.521], [6.486, 4.696, 16.696], [2.162, 4.697, 16.696], [6.486, 0.591, 16.75], [2.162, 0.592, 16.751], [2.16, 8.802, 16.778], [6.484, 8.801, 16.78], [4.324, 8.814, 17.852], [0.002, 8.814, 17.852], [0.004, 0.598, 17.862], [4.328, 0.598, 17.862], [4.325, 4.702, 17.871], [0.001, 4.702, 17.87], [6.491, 6.757, 19.105], [6.492, 2.643, 19.098], [6.491, 10.814, 19.125], [2.168, 6.757, 19.104], [2.168, 2.643, 19.098], [2.168, 10.814, 19.125], [4.33, 4.699, 20.257], [4.33, 0.616, 20.282], [4.331, 8.782, 20.283], [0.006, 4.699, 20.257], [0.007, 0.616, 20.282], [0.007, 8.782, 20.283], [4.329, 6.741, 21.503], [4.33, 2.658, 21.504], [4.329, 10.815, 21.526], [0.006, 6.741, 21.503], [0.006, 2.658, 21.504], [0.005, 10.815, 21.526], [2.164, 4.696, 22.654], [2.164, 0.635, 22.669], [2.164, 8.777, 22.669], [6.488, 4.696, 22.654], [6.488, 0.635, 22.669], [6.488, 8.777, 22.669], [4.325, 6.726, 23.889], [4.325, 2.671, 23.898], [4.325, 10.826, 23.905], [0.002, 6.726, 23.889], [0.001, 2.671, 23.898], [0.002, 10.826, 23.905], [2.164, 6.731, 25.022], [2.164, 2.672, 25.048], [2.164, 10.83, 25.03], [6.487, 6.731, 25.021], [6.487, 2.672, 25.048], [6.487, 10.83, 25.029], [4.328, 8.778, 26.25], [4.328, 4.7, 26.28], [4.328, 0.642, 26.279], [0.007, 8.778, 26.25], [0.006, 4.7, 26.28], [0.005, 0.642, 26.279], [2.168, 6.732, 27.404], [2.168, 2.672, 27.45], [2.167, 10.826, 27.407], [6.492, 6.73, 27.401], [6.492, 2.672, 27.45], [6.491, 10.828, 27.404], [2.171, 8.777, 28.614], [2.168, 4.712, 28.687], [2.169, 0.628, 28.668], [6.495, 8.776, 28.605], [6.491, 4.714, 28.685], [6.493, 0.628, 28.669], [0.007, 6.751, 29.777], [0.004, 2.678, 29.858], [0.004, 10.807, 29.785], [4.326, 6.751, 29.777], [4.327, 2.678, 29.858], [4.328, 10.807, 29.785]]}, "structure_relaxed_in_r2scan": {"lattice_angstrom": [[8.647, 0.0, 0.0], [0.0, 12.229, 0.0], [-2.156, 0.774, 47.153]], "species": ["Si", "Si", "Si", "Si", "Si", "Si", "Si", "Si", "Si", "Si", "Si", "Si", "La", "La", "La", "La", "La", "La", "Te", "Te", "Te", "Te", "Zn", "Te", "Te", "Te", "Zn", "Zn", "Zn", "Zn", "Te", "Zn", "Zn", "Zn", "Te", "Te", "Zn", "Te", "Te", "Te", "Te", "Te", "Te", "Zn", "Zn", "Zn", "Zn", "Te", "Te", "Te", "Te", "Zn", "Zn", "Zn", "Zn", "Te", "Te", "Te", "Te", "Zn", "Zn", "Zn", "Zn", "Te", "Te", "Te", "Te", "Zn", "Zn", "Zn", "Zn", "Te", "Te", "Te", "Te", "Zn", "Zn", "Zn", "Zn", "Te", "Te", "Te", "Te", "Zn", "Zn", "Zn", "Zn", "Zn", "Zn", "Zn", "Zn", "Te", "Te", "Te", "Te", "Zn", "Zn", "Te", "Te", "Te", "Te", "Zn", "Zn", "Zn", "Zn", "Te", "Te", "Zn", "Zn", "Te", "Te", "Te", "Te", "Te", "Te", "La", "La", "La", "La", "La", "La", "Si", "Si", "Si", "Si", "Si", "Si", "Si", "Si", "Si", "Si", "Si", "Si", "La", "La", "La", "La", "La", "La", "Si", "Si", "Si", "Si", "Si", "Si", "Si", "Si", "Si", "Si", "Si", "Si", "La", "La", "La", "La", "La", "La", "Si", "Si", "Si", "Si", "Si", "Si", "Si", "Si", "Si", "Si", "Si", "Si", "La", "La", "La", "La", "La", "La", "Si", "Si", "Si", "Si", "Si", "Si", "Si", "Si", "Si", "Si", "Si", "Si", "La", "La", "La", "La", "La", "La"], "cartesian_positions_angstrom": [[-0.0, 7.986, -16.102], [4.323, 8.002, -16.081], [4.324, 12.029, -16.09], [0.0, 12.037, -16.097], [0.0, 4.009, -16.066], [4.324, 4.001, -16.054], [2.164, 8.003, -15.115], [6.483, 8.003, -15.115], [6.485, 12.015, -14.997], [2.164, 12.015, -14.997], [6.479, 4.001, -14.92], [2.17, 4.001, -14.92], [4.324, 1.875, -13.86], [0.001, 1.92, -13.864], [8.648, 9.929, -13.762], [4.325, 9.972, -13.678], [0.001, 6.055, -13.646], [4.325, 6.064, -13.641], [2.157, 8.027, -11.962], [6.493, 8.027, -11.961], [6.451, 1.361, -11.542], [2.198, 1.362, -11.542], [0.001, 0.262, -10.894], [4.324, 4.718, -10.022], [0.0, 4.755, -10.004], [4.324, 10.747, -9.838], [6.504, 3.264, -9.646], [2.144, 3.264, -9.645], [2.337, 9.12, -9.537], [6.311, 9.122, -9.537], [0.001, 10.456, -9.448], [-0.0, 6.038, -7.67], [4.324, 6.004, -7.67], [4.324, 12.213, -7.626], [6.469, 1.581, -7.562], [2.179, 1.581, -7.562], [0.0, 0.089, -7.491], [6.47, 7.538, -7.492], [2.177, 7.537, -7.492], [0.0, 10.701, -5.405], [0.0, 4.586, -5.405], [4.324, 10.701, -5.405], [4.324, 4.586, -5.405], [2.162, 3.057, -5.405], [2.162, 9.172, -5.405], [6.486, 3.057, -5.405], [6.486, 9.172, -5.405], [2.162, 1.529, -3.243], [2.162, 7.643, -3.243], [6.486, 1.529, -3.243], [6.486, 7.643, -3.243], [4.324, 6.115, -3.243], [4.324, 0.0, -3.243], [0.0, 6.115, -3.243], [0.0, 0.0, -3.243], [4.324, 4.586, -1.081], [4.324, 10.701, -1.081], [0.0, 4.586, -1.081], [0.0, 10.701, -1.081], [6.486, 9.172, -1.081], [6.486, 3.057, -1.081], [2.162, 9.172, -1.081], [2.162, 3.057, -1.081], [6.486, 7.643, 1.081], [6.486, 1.529, 1.081], [2.162, 7.643, 1.081], [2.162, 1.529, 1.081], [0.0, 0.0, 1.081], [0.0, 6.115, 1.081], [4.324, 0.0, 1.081], [4.324, 6.115, 1.081], [0.0, 10.701, 3.243], [0.0, 4.586, 3.243], [4.324, 10.701, 3.243], [4.324, 4.586, 3.243], [2.162, 3.057, 3.243], [2.162, 9.172, 3.243], [6.486, 3.057, 3.243], [6.486, 9.172, 3.243], [2.162, 1.529, 5.405], [2.162, 7.643, 5.405], [6.486, 1.529, 5.405], [6.486, 7.643, 5.405], [4.324, 6.115, 5.405], [4.324, 0.0, 5.405], [0.0, 6.115, 5.405], [0.0, 0.0, 5.405], [6.486, 3.119, 7.504], [2.163, 3.119, 7.504], [2.164, 9.158, 7.561], [6.488, 9.158, 7.561], [4.325, 10.706, 7.579], [0.002, 10.707, 7.579], [8.648, 4.614, 7.601], [4.324, 4.614, 7.601], [4.326, 0.16, 9.651], [8.649, 0.16, 9.651], [2.164, 7.495, 9.671], [6.488, 7.495, 9.67], [6.487, 1.669, 9.677], [2.164, 1.669, 9.677], [4.326, 5.989, 9.912], [0.002, 5.989, 9.911], [2.166, 9.417, 11.383], [6.489, 9.416, 11.383], [4.327, 10.816, 11.72], [0.003, 10.816, 11.72], [6.489, 3.078, 11.93], [2.165, 3.078, 11.93], [4.327, 4.633, 12.316], [0.003, 4.633, 12.316], [6.488, 1.063, 13.732], [2.165, 1.062, 13.732], [2.165, 8.534, 13.932], [6.488, 8.533, 13.93], [0.003, 10.862, 15.235], [4.328, 10.862, 15.235], [0.002, 6.719, 15.549], [4.327, 6.718, 15.549], [4.327, 2.657, 15.548], [0.003, 2.657, 15.548], [6.489, 4.698, 16.752], [2.165, 4.698, 16.755], [6.488, 0.575, 16.835], [2.165, 0.574, 16.834], [2.164, 8.8, 16.847], [6.488, 8.8, 16.847], [4.327, 8.829, 17.812], [0.003, 8.829, 17.812], [0.003, 0.571, 17.838], [4.327, 0.571, 17.838], [4.328, 4.697, 17.878], [0.003, 4.697, 17.878], [6.489, 6.768, 19.125], [6.489, 2.624, 19.112], [6.488, 10.794, 19.16], [2.165, 6.766, 19.125], [2.165, 2.624, 19.112], [2.165, 10.793, 19.16], [4.328, 4.699, 20.286], [4.326, 0.607, 20.285], [4.326, 8.778, 20.274], [0.003, 4.699, 20.286], [0.003, 0.607, 20.285], [0.002, 8.778, 20.274], [4.326, 6.747, 21.538], [4.326, 2.648, 21.534], [4.326, 10.807, 21.556], [0.002, 6.747, 21.538], [0.002, 2.648, 21.534], [0.004, 10.807, 21.556], [2.165, 4.696, 22.677], [2.165, 0.623, 22.687], [2.166, 8.776, 22.694], [6.489, 4.696, 22.678], [6.489, 0.623, 22.686], [6.489, 8.776, 22.693], [4.328, 6.71, 23.929], [4.328, 2.67, 23.928], [4.328, 10.829, 23.939], [0.004, 6.71, 23.929], [0.004, 2.67, 23.928], [0.005, 10.829, 23.938], [2.167, 6.723, 25.008], [2.167, 2.67, 25.032], [2.167, 10.833, 25.009], [6.49, 6.725, 25.008], [6.49, 2.669, 25.031], [6.49, 10.833, 25.006], [4.327, 8.776, 26.226], [4.328, 4.698, 26.276], [4.328, 0.635, 26.255], [0.006, 8.776, 26.226], [0.006, 4.698, 26.276], [0.006, 0.635, 26.255], [2.166, 6.732, 27.389], [2.166, 2.675, 27.432], [2.166, 10.819, 27.387], [6.49, 6.731, 27.387], [6.49, 2.675, 27.43], [6.49, 10.819, 27.383], [2.167, 8.775, 28.62], [2.168, 4.708, 28.674], [2.168, 0.627, 28.654], [6.49, 8.775, 28.611], [6.492, 4.709, 28.671], [6.491, 0.627, 28.65], [0.008, 6.762, 29.781], [0.006, 2.676, 29.848], [0.005, 10.789, 29.762], [4.327, 6.762, 29.781], [4.329, 2.676, 29.848], [4.33, 10.789, 29.762]]}}, {"contact_face": "(001)", "contact_strains_percent": [-1.2, -6.8], "area_angstrom2": 105.8, "formula": "La36Si60Te53Zn47", "electron_barrier_eV": 1.13, "hole_barrier_eV": 0.83, "interface_energy_J_per_m2": -0.14, "rough_electron_barriers_at_the_semiconductors_upper_and_lower_faces_from_the_field_in_its_middle_eV": [1.08, 1.19], "k_mesh": [4, 2, 1], "largest_force_eV_per_angstrom": 0.111, "relaxation_settled": true, "thickest_mixed_layer_angstrom": 0.0, "contact_atoms": 96, "contact_atoms_over_3.6_angstrom_from_the_semiconductors": 79, "structure_from_the_learned_potential": {"lattice_angstrom": [[0.0, 6.115, 0.0], [-17.295, 0.0, 0.0], [5.063, -1.274, 48.156]], "species": ["Si", "Si", "Si", "Si", "Si", "Si", "Si", "Si", "Si", "Si", "Si", "Si", "La", "La", "La", "La", "La", "La", "Te", "Te", "Te", "Te", "Te", "Te", "Zn", "Zn", "Zn", "Te", "Zn", "Zn", "Te", "Te", "Zn", "Zn", "Te", "Zn", "Te", "Te", "Zn", "Zn", "Te", "Te", "Zn", "Te", "Te", "Te", "Te", "Zn", "Zn", "Zn", "Zn", "Te", "Te", "Te", "Te", "Zn", "Zn", "Zn", "Zn", "Te", "Te", "Te", "Te", "Zn", "Zn", "Zn", "Zn", "Te", "Te", "Te", "Te", "Zn", "Zn", "Zn", "Zn", "Te", "Te", "Te", "Te", "Zn", "Zn", "Zn", "Zn", "Te", "Te", "Te", "Te", "Zn", "Zn", "Zn", "Zn", "Zn", "Zn", "Zn", "Zn", "Te", "Te", "Te", "Te", "Te", "Zn", "Zn", "Te", "Te", "Te", "Zn", "Zn", "Zn", "Zn", "Zn", "Zn", "Te", "Te", "Te", "Te", "Te", "Te", "Te", "La", "La", "La", "La", "La", "La", "Si", "Si", "Si", "Si", "Si", "Si", "Si", "Si", "Si", "Si", "Si", "Si", "La", "La", "La", "La", "La", "La", "Si", "Si", "Si", "Si", "Si", "Si", "Si", "Si", "Si", "Si", "Si", "Si", "La", "La", "La", "La", "La", "La", "Si", "Si", "Si", "Si", "Si", "Si", "Si", "Si", "Si", "Si", "Si", "Si", "La", "La", "La", "La", "La", "La", "Si", "Si", "Si", "Si", "Si", "Si", "Si", "Si", "Si", "Si", "Si", "Si", "La", "La", "La", "La", "La", "La"], "cartesian_positions_angstrom": [[-8.665, 5.945, -17.264], [-17.219, 2.8, -17.248], [-5.72, 2.842, -17.254], [-2.87, 6.002, -17.224], [-14.37, 5.845, -17.18], [-11.535, 2.791, -17.171], [-1.394, 4.404, -16.195], [-7.215, 4.405, -16.184], [-15.805, 1.243, -16.021], [-10.096, 1.263, -15.995], [-12.953, 4.312, -15.904], [-4.312, 1.357, -15.947], [-4.318, 4.43, -14.997], [-10.08, 4.304, -14.888], [-15.822, 4.262, -14.888], [-7.222, 1.441, -14.886], [-1.399, 1.426, -14.881], [-12.965, 1.247, -14.717], [-1.388, 4.567, -13.489], [-7.242, 4.591, -13.46], [-15.308, 1.778, -12.316], [-10.618, 1.801, -12.318], [-2.277, 1.602, -11.693], [-6.359, 1.615, -11.689], [-0.038, 0.229, -11.592], [-8.597, 0.236, -11.594], [-4.323, 0.216, -11.095], [-12.975, 4.724, -10.076], [-14.943, 3.032, -9.887], [-10.999, 3.04, -9.885], [-17.17, 4.598, -9.684], [-8.773, 4.611, -9.679], [-2.037, 3.143, -9.559], [-6.611, 3.156, -9.557], [-4.32, 4.453, -9.445], [-12.972, 5.97, -7.718], [-15.066, 1.554, -7.65], [-10.879, 1.559, -7.65], [-17.19, 0.028, -7.518], [-8.752, 0.035, -7.513], [-2.108, 1.504, -7.521], [-6.539, 1.509, -7.523], [-4.323, 0.083, -7.45], [-12.971, 4.586, -5.405], [-8.647, 4.586, -5.405], [-4.324, 4.586, -5.405], [0.0, 4.586, -5.405], [-10.809, 3.057, -5.405], [-6.486, 3.057, -5.405], [-2.162, 3.057, -5.405], [-15.133, 3.057, -5.405], [-10.809, 1.529, -3.243], [-6.486, 1.529, -3.243], [-2.162, 1.529, -3.243], [-15.133, 1.529, -3.243], [-8.647, 0.0, -3.243], [-4.324, 0.0, -3.243], [0.0, 0.0, -3.243], [-12.971, 0.0, -3.243], [-8.647, 4.586, -1.081], [-4.324, 4.586, -1.081], [0.0, 4.586, -1.081], [-12.971, 4.586, -1.081], [-6.486, 3.057, -1.081], [-2.162, 3.057, -1.081], [-15.133, 3.057, -1.081], [-10.809, 3.057, -1.081], [-6.486, 1.529, 1.081], [-2.162, 1.529, 1.081], [-15.133, 1.529, 1.081], [-10.809, 1.529, 1.081], [-4.324, 0.0, 1.081], [0.0, 0.0, 1.081], [-12.971, 0.0, 1.081], [-8.647, 0.0, 1.081], [-4.324, 4.586, 3.243], [0.0, 4.586, 3.243], [-12.971, 4.586, 3.243], [-8.647, 4.586, 3.243], [-2.162, 3.057, 3.243], [-15.133, 3.057, 3.243], [-10.809, 3.057, 3.243], [-6.486, 3.057, 3.243], [-2.162, 1.529, 5.405], [-15.133, 1.529, 5.405], [-10.809, 1.529, 5.405], [-6.486, 1.529, 5.405], [0.0, 0.0, 5.405], [-12.971, 0.0, 5.405], [-8.647, 0.0, 5.405], [-4.324, 0.0, 5.405], [-15.127, 3.101, 7.498], [-2.194, 3.071, 7.533], [-10.767, 3.066, 7.538], [-6.48, 3.039, 7.555], [-0.016, 4.588, 7.57], [-12.944, 4.586, 7.571], [-8.625, 4.6, 7.621], [-4.341, 4.602, 7.62], [-15.123, 1.487, 9.604], [-0.052, 0.056, 9.684], [-12.905, 0.046, 9.691], [-2.209, 1.533, 9.69], [-10.75, 1.527, 9.699], [-6.482, 1.485, 9.717], [-8.632, 6.038, 9.868], [-4.324, 6.044, 9.865], [-15.124, 3.417, 11.266], [-6.466, 3.212, 11.663], [-2.056, 3.144, 11.727], [-10.88, 3.142, 11.735], [-17.234, 4.734, 11.898], [-13.005, 4.72, 11.91], [-4.248, 4.627, 12.162], [-8.691, 4.626, 12.172], [-0.871, 1.702, 13.762], [-12.054, 1.668, 13.791], [-6.451, 1.579, 13.804], [-6.446, 4.621, 15.3], [-0.694, 4.689, 15.32], [-12.21, 4.669, 15.318], [-3.596, 1.545, 15.476], [-15.106, 1.594, 15.462], [-9.296, 1.541, 15.468], [-15.102, 4.639, 16.43], [-3.571, 4.6, 16.501], [-9.324, 4.6, 16.5], [-0.664, 1.547, 16.697], [-12.221, 1.552, 16.693], [-6.443, 1.525, 16.735], [-13.658, 3.147, 17.735], [-2.122, 3.116, 17.771], [-7.883, 3.12, 17.774], [-10.747, 6.117, 17.773], [-4.992, 6.08, 17.795], [-16.505, 6.116, 17.776], [-10.771, 3.073, 18.974], [-13.643, 0.031, 18.982], [-16.526, 3.088, 18.975], [-2.109, 0.026, 18.987], [-5.002, 3.064, 18.992], [-7.881, 0.012, 18.997], [-13.649, 3.093, 20.17], [-16.522, 0.021, 20.188], [-2.112, 3.082, 20.184], [-4.997, 0.005, 20.202], [-7.885, 3.076, 20.19], [-10.768, 0.017, 20.188], [-12.207, 4.606, 21.369], [-15.086, 1.562, 21.365], [-0.672, 4.611, 21.368], [-3.555, 1.546, 21.372], [-6.441, 4.596, 21.379], [-9.327, 1.547, 21.373], [-15.084, 4.618, 22.567], [-0.673, 1.558, 22.558], [-3.556, 4.607, 22.571], [-6.442, 1.548, 22.563], [-9.324, 4.607, 22.572], [-12.206, 1.558, 22.555], [-12.204, 4.61, 23.765], [-15.084, 1.564, 23.761], [-0.675, 4.617, 23.76], [-3.56, 1.556, 23.764], [-6.443, 4.606, 23.77], [-9.322, 1.545, 23.768], [-13.641, 0.033, 24.938], [-16.53, 3.089, 24.94], [-2.121, 0.028, 24.941], [-5.005, 3.079, 24.95], [-7.883, 0.016, 24.955], [-10.765, 3.07, 24.945], [-10.757, 0.007, 26.147], [-13.645, 3.09, 26.146], [-16.53, 0.037, 26.129], [-2.123, 3.092, 26.143], [-5.007, 0.029, 26.149], [-7.881, 3.068, 26.159], [-13.648, 0.038, 27.327], [-16.531, 3.106, 27.33], [-2.121, 0.04, 27.329], [-5.012, 3.079, 27.346], [-7.881, 0.007, 27.355], [-10.752, 3.066, 27.336], [-12.198, 1.553, 28.503], [-15.085, 4.637, 28.517], [-0.682, 1.574, 28.495], [-3.566, 4.62, 28.502], [-6.452, 1.539, 28.553], [-9.316, 4.585, 28.55], [-15.079, 1.598, 29.706], [-0.682, 4.644, 29.711], [-3.576, 1.57, 29.715], [-6.456, 4.588, 29.731], [-9.318, 1.529, 29.731], [-12.194, 4.615, 29.706]]}, "structure_relaxed_in_r2scan": {"lattice_angstrom": [[0.0, 6.115, 0.0], [-17.295, 0.0, 0.0], [5.065, -1.283, 48.235]], "species": ["Si", "Si", "Si", "Si", "Si", "Si", "Si", "Si", "Si", "Si", "Si", "Si", "La", "La", "La", "La", "La", "La", "Te", "Te", "Te", "Te", "Te", "Te", "Zn", "Zn", "Zn", "Te", "Zn", "Zn", "Te", "Te", "Zn", "Zn", "Te", "Zn", "Te", "Te", "Zn", "Zn", "Te", "Te", "Zn", "Te", "Te", "Te", "Te", "Zn", "Zn", "Zn", "Zn", "Te", "Te", "Te", "Te", "Zn", "Zn", "Zn", "Zn", "Te", "Te", "Te", "Te", "Zn", "Zn", "Zn", "Zn", "Te", "Te", "Te", "Te", "Zn", "Zn", "Zn", "Zn", "Te", "Te", "Te", "Te", "Zn", "Zn", "Zn", "Zn", "Te", "Te", "Te", "Te", "Zn", "Zn", "Zn", "Zn", "Zn", "Zn", "Zn", "Zn", "Te", "Te", "Te", "Te", "Te", "Zn", "Zn", "Te", "Te", "Te", "Zn", "Zn", "Zn", "Zn", "Zn", "Zn", "Te", "Te", "Te", "Te", "Te", "Te", "Te", "La", "La", "La", "La", "La", "La", "Si", "Si", "Si", "Si", "Si", "Si", "Si", "Si", "Si", "Si", "Si", "Si", "La", "La", "La", "La", "La", "La", "Si", "Si", "Si", "Si", "Si", "Si", "Si", "Si", "Si", "Si", "Si", "Si", "La", "La", "La", "La", "La", "La", "Si", "Si", "Si", "Si", "Si", "Si", "Si", "Si", "Si", "Si", "Si", "Si", "La", "La", "La", "La", "La", "La", "Si", "Si", "Si", "Si", "Si", "Si", "Si", "Si", "Si", "Si", "Si", "Si", "La", "La", "La", "La", "La", "La"], "cartesian_positions_angstrom": [[-8.639, 5.925, -17.338], [-17.248, 2.834, -17.329], [-5.734, 2.856, -17.361], [-2.867, 5.976, -17.302], [-14.386, 5.85, -17.266], [-11.526, 2.817, -17.26], [-1.416, 4.359, -16.262], [-7.196, 4.378, -16.254], [-15.85, 1.253, -16.121], [-10.077, 1.29, -16.113], [-12.958, 4.333, -16.017], [-4.33, 1.368, -16.069], [-4.328, 4.443, -15.082], [-10.051, 4.317, -14.934], [-15.871, 4.298, -14.931], [-7.243, 1.479, -14.905], [-1.412, 1.459, -14.914], [-12.969, 1.289, -14.846], [-1.378, 4.638, -13.42], [-7.254, 4.66, -13.401], [-15.348, 1.764, -12.382], [-10.567, 1.754, -12.388], [-2.28, 1.636, -11.68], [-6.363, 1.66, -11.671], [-0.07, 0.206, -11.614], [-8.552, 0.203, -11.591], [-4.329, 0.28, -11.045], [-12.966, 4.652, -10.044], [-14.966, 2.982, -9.937], [-10.968, 2.979, -9.94], [-17.145, 4.609, -9.66], [-8.795, 4.61, -9.642], [-2.022, 3.172, -9.564], [-6.622, 3.18, -9.548], [-4.32, 4.472, -9.45], [-12.969, 5.95, -7.725], [-15.053, 1.547, -7.65], [-10.889, 1.549, -7.649], [-17.179, 0.034, -7.518], [-8.763, 0.041, -7.509], [-2.098, 1.516, -7.518], [-6.544, 1.512, -7.514], [-4.319, 0.095, -7.458], [-12.971, 4.586, -5.405], [-8.647, 4.586, -5.405], [-4.324, 4.586, -5.405], [0.0, 4.586, -5.405], [-10.809, 3.057, -5.405], [-6.486, 3.057, -5.405], [-2.162, 3.057, -5.405], [-15.133, 3.057, -5.405], [-10.809, 1.529, -3.243], [-6.486, 1.529, -3.243], [-2.162, 1.529, -3.243], [-15.133, 1.529, -3.243], [-8.647, 0.0, -3.243], [-4.324, 0.0, -3.243], [0.0, 0.0, -3.243], [-12.971, 0.0, -3.243], [-8.647, 4.586, -1.081], [-4.324, 4.586, -1.081], [0.0, 4.586, -1.081], [-12.971, 4.586, -1.081], [-6.486, 3.057, -1.081], [-2.162, 3.057, -1.081], [-15.133, 3.057, -1.081], [-10.809, 3.057, -1.081], [-6.486, 1.529, 1.081], [-2.162, 1.529, 1.081], [-15.133, 1.529, 1.081], [-10.809, 1.529, 1.081], [-4.324, 0.0, 1.081], [0.0, 0.0, 1.081], [-12.971, 0.0, 1.081], [-8.647, 0.0, 1.081], [-4.324, 4.586, 3.243], [0.0, 4.586, 3.243], [-12.971, 4.586, 3.243], [-8.647, 4.586, 3.243], [-2.162, 3.057, 3.243], [-15.133, 3.057, 3.243], [-10.809, 3.057, 3.243], [-6.486, 3.057, 3.243], [-2.162, 1.529, 5.405], [-15.133, 1.529, 5.405], [-10.809, 1.529, 5.405], [-6.486, 1.529, 5.405], [0.0, 0.0, 5.405], [-12.971, 0.0, 5.405], [-8.647, 0.0, 5.405], [-4.324, 0.0, 5.405], [-15.127, 3.111, 7.5], [-2.196, 3.089, 7.522], [-10.766, 3.085, 7.524], [-6.48, 3.052, 7.546], [-0.013, 4.598, 7.566], [-12.947, 4.599, 7.567], [-8.623, 4.609, 7.607], [-4.34, 4.611, 7.607], [-15.123, 1.508, 9.609], [-0.05, 0.073, 9.691], [-12.904, 0.067, 9.699], [-2.207, 1.542, 9.656], [-10.747, 1.539, 9.66], [-6.477, 1.5, 9.686], [-8.626, 6.057, 9.867], [-4.323, 6.059, 9.868], [-15.124, 3.457, 11.247], [-6.468, 3.203, 11.664], [-2.052, 3.144, 11.706], [-10.882, 3.147, 11.708], [-17.235, 4.756, 11.896], [-13.006, 4.744, 11.903], [-4.242, 4.63, 12.121], [-8.694, 4.632, 12.125], [-0.934, 1.716, 13.74], [-11.967, 1.705, 13.753], [-6.44, 1.609, 13.796], [-6.449, 4.625, 15.346], [-0.72, 4.69, 15.365], [-12.186, 4.666, 15.369], [-3.606, 1.556, 15.526], [-15.097, 1.584, 15.494], [-9.285, 1.551, 15.516], [-15.099, 4.638, 16.537], [-3.58, 4.612, 16.605], [-9.325, 4.597, 16.607], [-0.649, 1.528, 16.729], [-12.239, 1.541, 16.728], [-6.445, 1.514, 16.804], [-13.66, 3.121, 17.796], [-2.122, 3.086, 17.815], [-7.876, 3.102, 17.842], [-10.753, 6.141, 17.823], [-5.004, 6.094, 17.871], [-16.512, 6.116, 17.836], [-10.769, 3.07, 19.032], [-13.647, 0.012, 19.041], [-16.527, 3.08, 19.026], [-2.114, 0.015, 19.041], [-4.999, 3.06, 19.055], [-7.89, 0.005, 19.069], [-13.652, 3.086, 20.212], [-16.521, 0.003, 20.227], [-2.111, 3.079, 20.216], [-5.0, -0.004, 20.252], [-7.89, 3.078, 20.233], [-10.772, 0.005, 20.225], [-12.211, 4.598, 21.429], [-15.085, 1.548, 21.408], [-0.68, 4.609, 21.421], [-3.551, 1.54, 21.422], [-6.444, 4.586, 21.45], [-9.33, 1.54, 21.422], [-15.087, 4.607, 22.612], [-0.67, 1.538, 22.584], [-3.556, 4.595, 22.622], [-6.441, 1.537, 22.6], [-9.323, 4.601, 22.625], [-12.205, 1.543, 22.592], [-12.203, 4.596, 23.784], [-15.08, 1.555, 23.776], [-0.671, 4.598, 23.779], [-3.559, 1.544, 23.783], [-6.442, 4.601, 23.805], [-9.32, 1.536, 23.795], [-13.641, 0.023, 24.958], [-16.529, 3.068, 24.968], [-2.116, 0.021, 24.959], [-5.002, 3.064, 24.985], [-7.88, 0.019, 25.002], [-10.763, 3.062, 24.976], [-10.758, 0.003, 26.153], [-13.65, 3.077, 26.164], [-16.527, 0.027, 26.13], [-2.125, 3.084, 26.16], [-5.004, 0.024, 26.163], [-7.886, 3.069, 26.168], [-13.644, 0.018, 27.31], [-16.534, 3.102, 27.332], [-2.12, 0.027, 27.312], [-5.016, 3.088, 27.354], [-7.885, -0.001, 27.366], [-10.761, 3.051, 27.34], [-12.205, 1.53, 28.519], [-15.087, 4.631, 28.536], [-0.684, 1.556, 28.494], [-3.558, 4.623, 28.524], [-6.459, 1.547, 28.568], [-9.332, 4.59, 28.571], [-15.088, 1.566, 29.686], [-0.675, 4.63, 29.704], [-3.574, 1.554, 29.702], [-6.452, 4.596, 29.749], [-9.333, 1.521, 29.745], [-12.202, 4.598, 29.695]]}}, {"contact_face": "(001)", "contact_strains_percent": [4.8, -1.2], "area_angstrom2": 79.3, "formula": "La21Si32Te41Zn36", "electron_barrier_eV": 0.89, "hole_barrier_eV": 1.07, "interface_energy_J_per_m2": -0.21, "rough_electron_barriers_at_the_semiconductors_upper_and_lower_faces_from_the_field_in_its_middle_eV": [0.72, 1.05], "k_mesh": [4, 2, 1], "largest_force_eV_per_angstrom": 0.099, "relaxation_settled": true, "thickest_mixed_layer_angstrom": 1.2, "contact_atoms": 53, "contact_atoms_over_3.6_angstrom_from_the_semiconductors": 39, "structure_from_the_learned_potential": {"lattice_angstrom": [[0.0, 6.115, 0.0], [-12.971, 0.0, 0.0], [-0.371, -1.418, 45.147]], "species": ["Si", "Si", "Si", "Si", "Si", "Si", "Si", "Si", "La", "La", "La", "La", "Te", "Te", "Te", "Te", "Zn", "Te", "Te", "Zn", "Te", "Zn", "Zn", "Zn", "Zn", "Te", "Te", "Te", "Zn", "Te", "Te", "Te", "Zn", "Zn", "Zn", "Te", "Te", "Te", "Zn", "Zn", "Zn", "Te", "Te", "Te", "Zn", "Zn", "Zn", "Te", "Te", "Te", "Zn", "Zn", "Zn", "Te", "Te", "Te", "Zn", "Zn", "Zn", "Te", "Te", "Te", "Zn", "Zn", "Zn", "Zn", "Te", "Zn", "Zn", "Te", "Te", "Zn", "Te", "Te", "Te", "Zn", "Zn", "Zn", "Zn", "Te", "Zn", "Te", "Te", "Te", "Zn", "Te", "La", "Zn", "Te", "Te", "La", "La", "La", "La", "Si", "Si", "Si", "Si", "Si", "Si", "Si", "Si", "La", "La", "La", "La", "Si", "Si", "Si", "Si", "Si", "Si", "Si", "Si", "La", "La", "La", "La", "Si", "Si", "Si", "Si", "Si", "Si", "Si", "Si", "La", "La", "La", "La"], "cartesian_positions_angstrom": [[-12.83, 5.051, -16.78], [-3.193, 2.194, -16.726], [-9.699, 2.11, -16.64], [-6.622, 5.275, -16.646], [-4.991, 3.692, -15.821], [-1.561, 0.492, -15.839], [-11.368, 3.589, -15.519], [-8.187, 0.547, -15.423], [-11.418, 0.518, -14.55], [-1.526, 3.637, -14.588], [-4.797, 0.737, -14.502], [-8.041, 3.434, -14.238], [-4.526, 3.933, -13.313], [-1.512, 0.61, -13.245], [-10.462, 2.088, -12.045], [-6.539, 1.478, -11.891], [-8.741, 0.355, -11.276], [-0.028, 4.739, -9.945], [-4.3, 4.709, -9.85], [-6.319, 3.072, -9.713], [-8.631, 4.538, -9.615], [-10.941, 3.197, -9.608], [-2.146, 3.468, -9.211], [-12.951, 6.049, -7.634], [-4.354, 6.078, -7.597], [-10.829, 1.526, -7.58], [-6.477, 1.548, -7.566], [-2.155, 1.488, -7.548], [-8.636, 0.046, -7.511], [0.0, 4.586, -5.405], [-8.647, 4.586, -5.405], [-4.324, 4.586, -5.405], [-10.809, 3.057, -5.405], [-6.486, 3.057, -5.405], [-2.162, 3.057, -5.405], [-10.809, 1.529, -3.243], [-6.486, 1.529, -3.243], [-2.162, 1.529, -3.243], [-8.647, 0.0, -3.243], [-4.324, 0.0, -3.243], [0.0, 0.0, -3.243], [-8.647, 4.586, -1.081], [-4.324, 4.586, -1.081], [0.0, 4.586, -1.081], [-6.486, 3.057, -1.081], [-2.162, 3.057, -1.081], [-10.809, 3.057, -1.081], [-6.486, 1.529, 1.081], [-2.162, 1.529, 1.081], [-10.809, 1.529, 1.081], [-4.324, 0.0, 1.081], [0.0, 0.0, 1.081], [-8.647, 0.0, 1.081], [-4.324, 4.586, 3.243], [0.0, 4.586, 3.243], [-8.647, 4.586, 3.243], [-2.162, 3.057, 3.243], [-10.809, 3.057, 3.243], [-6.486, 3.057, 3.243], [-2.162, 1.529, 5.405], [-10.809, 1.529, 5.405], [-6.486, 1.529, 5.405], [0.0, 0.0, 5.405], [-8.647, 0.0, 5.405], [-4.324, 0.0, 5.405], [-2.138, 3.081, 7.517], [-4.324, 4.576, 7.555], [-6.504, 3.06, 7.545], [-10.792, 3.033, 7.554], [-8.654, 4.592, 7.592], [-12.946, 4.586, 7.601], [-4.347, 0.073, 9.626], [-2.138, 1.509, 9.666], [-6.505, 1.539, 9.723], [-10.791, 1.47, 9.739], [-12.975, 6.079, 9.781], [-8.594, 6.034, 9.812], [-10.688, 3.395, 11.452], [-2.07, 3.106, 11.686], [-4.296, 4.601, 11.742], [-6.539, 3.029, 11.883], [-12.92, 4.657, 12.078], [-8.587, 4.693, 12.091], [-2.581, 1.794, 14.014], [-5.163, 5.397, 14.121], [-6.617, 1.59, 14.181], [-2.067, 4.889, 14.567], [-4.753, 3.071, 15.388], [-11.742, 2.155, 15.74], [-8.62, 5.124, 15.867], [-8.517, 2.131, 17.052], [-11.681, 5.195, 17.176], [-1.906, 2.141, 17.163], [-5.314, 5.485, 17.188], [-2.003, 5.202, 17.787], [-5.066, 2.456, 17.947], [-11.752, 2.113, 18.354], [-8.455, 5.268, 18.424], [-3.558, 3.839, 19.228], [-0.473, 0.528, 19.271], [-6.828, 0.846, 19.294], [-10.089, 3.687, 19.317], [-3.631, 0.734, 20.396], [-0.41, 3.704, 20.448], [-10.106, 0.66, 20.509], [-6.794, 3.763, 20.465], [-3.625, 3.765, 21.596], [-0.382, 0.666, 21.628], [-10.088, 3.72, 21.661], [-6.872, 0.7, 21.645], [-5.213, 5.325, 22.69], [-2.026, 2.194, 22.658], [-11.758, 5.223, 22.687], [-8.456, 2.225, 22.718], [-5.255, 2.254, 23.865], [-2.014, 5.262, 23.837], [-11.719, 2.179, 23.87], [-8.48, 5.279, 23.891], [-5.288, 5.323, 25.038], [-1.994, 2.192, 24.998], [-11.684, 5.228, 25.026], [-8.511, 2.236, 25.056], [-6.872, 3.744, 26.132], [-3.618, 0.702, 26.072], [-0.393, 3.738, 26.035], [-10.097, 0.679, 26.121], [-6.958, 0.697, 27.297], [-3.63, 3.769, 27.199], [-0.313, 0.667, 27.229], [-10.083, 3.732, 27.326]]}, "structure_relaxed_in_r2scan": {"lattice_angstrom": [[0.0, 6.115, 0.0], [-12.971, 0.0, 0.0], [-0.406, -1.423, 45.214]], "species": ["Si", "Si", "Si", "Si", "Si", "Si", "Si", "Si", "La", "La", "La", "La", "Te", "Te", "Te", "Te", "Zn", "Te", "Te", "Zn", "Te", "Zn", "Zn", "Zn", "Zn", "Te", "Te", "Te", "Zn", "Te", "Te", "Te", "Zn", "Zn", "Zn", "Te", "Te", "Te", "Zn", "Zn", "Zn", "Te", "Te", "Te", "Zn", "Zn", "Zn", "Te", "Te", "Te", "Zn", "Zn", "Zn", "Te", "Te", "Te", "Zn", "Zn", "Zn", "Te", "Te", "Te", "Zn", "Zn", "Zn", "Zn", "Te", "Zn", "Zn", "Te", "Te", "Zn", "Te", "Te", "Te", "Zn", "Zn", "Zn", "Zn", "Te", "Zn", "Te", "Te", "Te", "Zn", "Te", "La", "Zn", "Te", "Te", "La", "La", "La", "La", "Si", "Si", "Si", "Si", "Si", "Si", "Si", "Si", "La", "La", "La", "La", "Si", "Si", "Si", "Si", "Si", "Si", "Si", "Si", "La", "La", "La", "La", "Si", "Si", "Si", "Si", "Si", "Si", "Si", "Si", "La", "La", "La", "La"], "cartesian_positions_angstrom": [[-12.793, 5.016, -16.838], [-3.182, 2.13, -16.805], [-9.682, 2.086, -16.735], [-6.593, 5.267, -16.698], [-4.915, 3.699, -15.947], [-1.533, 0.467, -15.973], [-11.284, 3.555, -15.598], [-8.173, 0.544, -15.522], [-11.347, 0.51, -14.627], [-1.482, 3.586, -14.696], [-4.826, 0.723, -14.581], [-8.077, 3.403, -14.301], [-4.533, 3.865, -13.441], [-1.493, 0.554, -13.398], [-10.521, 2.091, -12.041], [-6.542, 1.461, -11.889], [-8.764, 0.432, -11.205], [-0.041, 4.728, -9.906], [-4.299, 4.713, -9.86], [-6.334, 3.08, -9.76], [-8.649, 4.55, -9.61], [-10.945, 3.184, -9.613], [-2.163, 3.467, -9.174], [-12.954, 6.056, -7.634], [-4.376, 6.068, -7.613], [-10.829, 1.526, -7.568], [-6.474, 1.562, -7.574], [-2.167, 1.476, -7.531], [-8.626, 0.05, -7.523], [0.0, 4.586, -5.405], [-8.647, 4.586, -5.405], [-4.324, 4.586, -5.405], [-10.809, 3.057, -5.405], [-6.486, 3.057, -5.405], [-2.162, 3.057, -5.405], [-10.809, 1.529, -3.243], [-6.486, 1.529, -3.243], [-2.162, 1.529, -3.243], [-8.647, 0.0, -3.243], [-4.324, 0.0, -3.243], [0.0, 0.0, -3.243], [-8.647, 4.586, -1.081], [-4.324, 4.586, -1.081], [0.0, 4.586, -1.081], [-6.486, 3.057, -1.081], [-2.162, 3.057, -1.081], [-10.809, 3.057, -1.081], [-6.486, 1.529, 1.081], [-2.162, 1.529, 1.081], [-10.809, 1.529, 1.081], [-4.324, 0.0, 1.081], [0.0, 0.0, 1.081], [-8.647, 0.0, 1.081], [-4.324, 4.586, 3.243], [0.0, 4.586, 3.243], [-8.647, 4.586, 3.243], [-2.162, 3.057, 3.243], [-10.809, 3.057, 3.243], [-6.486, 3.057, 3.243], [-2.162, 1.529, 5.405], [-10.809, 1.529, 5.405], [-6.486, 1.529, 5.405], [0.0, 0.0, 5.405], [-8.647, 0.0, 5.405], [-4.324, 0.0, 5.405], [-2.162, 3.096, 7.526], [-4.345, 4.592, 7.553], [-6.521, 3.07, 7.552], [-10.822, 3.05, 7.556], [-8.676, 4.602, 7.582], [-12.971, 4.606, 7.602], [-4.387, 0.075, 9.663], [-2.183, 1.533, 9.667], [-6.541, 1.575, 9.728], [-10.841, 1.502, 9.728], [-13.028, 6.1, 9.807], [-8.634, 6.078, 9.795], [-10.784, 3.454, 11.415], [-2.159, 3.117, 11.712], [-4.36, 4.642, 11.784], [-6.601, 3.141, 11.867], [-13.006, 4.683, 12.077], [-8.686, 4.758, 12.05], [-2.491, 1.753, 14.017], [-5.065, 5.742, 14.167], [-6.688, 1.753, 14.125], [-2.215, 4.87, 14.709], [-4.736, 2.918, 15.494], [-11.669, 2.089, 15.868], [-8.472, 5.188, 15.934], [-8.394, 2.174, 17.09], [-11.661, 5.143, 17.175], [-1.881, 2.109, 17.2], [-5.23, 5.39, 17.23], [-1.938, 5.171, 17.78], [-5.107, 2.285, 18.029], [-11.753, 2.049, 18.446], [-8.395, 5.29, 18.476], [-3.519, 3.752, 19.259], [-0.508, 0.442, 19.243], [-6.745, 0.826, 19.316], [-10.058, 3.67, 19.327], [-3.598, 0.657, 20.434], [-0.403, 3.66, 20.477], [-10.065, 0.631, 20.544], [-6.776, 3.733, 20.515], [-3.603, 3.722, 21.609], [-0.371, 0.621, 21.588], [-10.062, 3.696, 21.643], [-6.825, 0.662, 21.643], [-5.186, 5.274, 22.717], [-2.017, 2.158, 22.678], [-11.746, 5.196, 22.69], [-8.434, 2.187, 22.732], [-5.238, 2.203, 23.886], [-1.996, 5.227, 23.856], [-11.699, 2.155, 23.845], [-8.462, 5.248, 23.883], [-5.269, 5.267, 25.024], [-1.967, 2.15, 24.981], [-11.682, 5.208, 24.992], [-8.491, 2.21, 25.033], [-6.875, 3.722, 26.166], [-3.61, 0.653, 26.093], [-0.357, 3.704, 26.061], [-10.087, 0.65, 26.118], [-6.966, 0.674, 27.279], [-3.616, 3.717, 27.17], [-0.279, 0.633, 27.198], [-10.095, 3.71, 27.278]]}}], "notes_on_the_results": {"notes": ["in cells 1, 2 and 3 the two interfaces together are rich in the semiconductor's anions, as the search could choose among a face's endings and add atoms; a real contact with fewer to draw on could have another barrier", "a negative interface energy may mean that the two crystals gain by reacting, or may come from where a free chemical potential was put in its range. The barrier is that of the arrangements found, and another search could give a different one", "the search could add or remove atoms at the chemical potentials given, as if from a reservoir, and the interface energy includes what that gained; had the two crystals been their only source, with pure elements left over, the same cells would give 0.56 J/m², or less if those elements reacted in turn", "the calculated gap is 0.2 to 0.4 eV narrower than the measured one"]}, "run_times": ["structure search with the learned potential PET-MAD, 4 runs (116 to 196 atoms): 625 to 918 s each on 16 vCPUs (AMD EPYC).", "r²SCAN relaxation in our DFT code, 2 runs (193 to 196 atoms): 138 to 221 s each on 60 vCPUs (AMD EPYC, Intel Xeon).", "r²SCAN single point in our DFT code (193 atoms): 900 s on 60 vCPUs (Intel Xeon).", "r²SCAN single point in our DFT code (196 atoms): 120 s on 60 vCPUs (Intel Xeon).", "r²SCAN relaxation in our DFT code (130 atoms): 371 s on 16 vCPUs (AMD EPYC).", "r²SCAN single point in our DFT code (130 atoms): 152 s on 16 vCPUs (Intel Xeon)."]}